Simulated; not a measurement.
{"formula": "Nb2VRu3", "space_group": "Pmma", "property": "Mössbauer parameters", "of": {"nucleus": "99Ru"}, "method": {"name": "r²SCAN", "program": "dft", "known_error": "In our tests its isomer shifts missed 11 measured ones by 0.06 mm/s on average, of a range of 1.9."}, "notes": ["The parameters are for atoms at rest. Velocities are for the γ ray of 89.4 keV. The coupling is eQVzz, for the excited level's tabulated quadrupole moment Q of +231 mb (Stone, IAEA, INDC(NDS)-0833, 2021). A site's number counts its element's sites in the structure's order.", "The isomer shift is against Ru metal, from the density at the nucleus by a straight line that is fitted to the measured shifts of 11 sites. Four of those are complex ions, which we calculated in salts of our own choice. We haven't compared this nucleus's calculated couplings with measured ones."], "structure": {"cell": {"a": 13.478, "b": 2.988, "c": 4.464}, "sites": [["Nb", "4i", 0.0781, 0, 0.2006], ["V", "2e", 0.25, 0, 0.6951], ["Ru", "2f", 0.25, 0.5, 0.1826], ["Ru", "4j", 0.0998, 0.5, 0.6879]], "relaxed_in": "r²SCAN", "starting_structure": "a calculated one, made by putting other elements into a structure from the Materials Project or the Crystallography Open Database and relaxing it with the learned potential PET-OMat"}, "values": {"sites": {"Ru1": {"isomer_shift_mm_per_s": -0.01, "quadrupole_coupling_mm_per_s": 0.18, "Vzz_1e21_V_per_m2": 2.3, "asymmetry": 0.38, "Vzz_axis": "along c"}, "Ru2": {"isomer_shift_mm_per_s": 0.09, "quadrupole_coupling_mm_per_s": -0.42, "Vzz_1e21_V_per_m2": -5.37, "asymmetry": 0.33, "Vzz_axis": "at 63° to its shortest bond (to V)"}}, "mean_isomer_shift_mm_per_s": 0.05}, "ground_state": {"method": "r²SCAN", "program": "dft", "energy_above_hull_meV_per_atom": 45, "magnetic_order": "none"}, "notes_on_the_results": {"notes": ["By Löwdin's projections, Ru1's d orbitals hold 7.31 electrons, and dxy + dx²−y² − (dxz + dyz)/2 − dz² is +0.08, with z along the axis of Vzz; Ru2's d orbitals hold 7.31 electrons, and dxy + dx²−y² − (dxz + dyz)/2 − dz² is −0.07, with z along the axis of Vzz. These counts move charge from anions to cations, so they compare only between sites with like neighbours, and to about 0.03 electron. A positive imbalance makes Vzz more positive, but uneven p orbitals, which aren't counted, often outweigh it."]}, "run_times": {"this_property": ["r²SCAN single point with electric field gradients (12 atoms, 1,008 k-points): 14 s on 16 vCPUs (AMD EPYC).", "r²SCAN single point with electric field gradients (12 atoms, 486 k-points): 34 s on 4 vCPUs (AMD EPYC).", "r²SCAN single point (12 atoms, 486 k-points): 56 s on 4 vCPUs (AMD EPYC).", "Together these used 9.7 vCPU-minutes."]}}